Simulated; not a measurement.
{"formula": "FeZrF6", "space_group": "P-1", "property": "orbital make-up of the electronic states", "method": {"name": "r²SCAN+U (U = 2.5 eV on Fe), with Löwdin's projections of the states", "program": "our DFT code", "known_error": "In our tests on eleven compounds of Cr to Ni, VASP's U, which acts on other orbitals than our DFT code's, gave the d states 1 to 9 points more of the valence edge, in one made the lowest empty state another band's, and moved the d states' centre up by up to 0.4 eV and the anion's p down by up to 0.6 in the five where those were compared, while another choice of orbitals often changes a share by 10 to 60% of itself."}, "notes": ["Our DFT code projects the states on free atoms' orbitals, made orthogonal by Löwdin's method, and our own script averages over energy, so counts and shares are approximate.", "A shell's centre is the mean energy of the middle 80% of its filled states, over all its element's atoms, and its marks are the means around their 10% and 90% points. Its count includes its share of the bonds, so a formally empty shell has one too.", "What a shell has below the lowest energy that is counted, as in the 2s bands of N, O and F, is left out, so its count can be short.", "Energies are from the valence-band top, and states are counted down to −12 eV. A shell may have gaps between its marks, so its centre is a mean and needn't be a level. Weight in a distant band can pull a mark far out, and the centre too.", "The U lowers the filled states of the shell that it acts on and raises the empty ones, so these figures depend on its size.", "The shares of the highest filled and the lowest empty state are means over any states that are degenerate with them. Those within 0.3 eV can differ, since a flatter band nearby can outweigh that state.", "The rest of the states lies in shells that aren't named, such as most elements' outer s, or in no orbital, as between the atoms. Most metals' empty p shells aren't projected on, so their neighbours' counts and shares take in part of that weight.", "The remaining notes are on the crystal's structure and ground state.", "In our tests on five chlorides and bromides, the gap in r²SCAN with a U was up to 1.5 eV too narrow. We have tested no fluoride, whose gap may be several eV too narrow.", "r²SCAN+U can choose the wrong magnetic order, or give one to a crystal that really has none.", "With a U, an order of the d orbitals can distort a crystal far more than it really does."], "caution": "The crystal's structure or ground state is in some doubt; see the notes after the results.", "values": {"filled_shells": {"Fe 3d": {"electrons_per_atom": 6.1, "centre_eV": -3.31, "lower_mark_eV": -6.6, "upper_mark_eV": -0.3}, "Zr 4d": {"electrons_per_atom": 1.5, "centre_eV": -6.37, "lower_mark_eV": -7.6, "upper_mark_eV": -4.9}, "F 2p": {"electrons_per_atom": 5.6, "centre_eV": -5.41, "lower_mark_eV": -7.0, "upper_mark_eV": -4.3}}, "shares_within_0.3_eV_of_the_valence_band_top_percent": {"Fe 3d": 94, "F 2p": 5, "Zr 4d": 1}, "shares_within_0.3_eV_of_the_conduction_band_bottom_percent": {"Zr 4d": 49, "Fe 3d": 41, "F 2p": 7, "the rest": 3}, "shares_of_the_highest_filled_state_percent": {"Fe 3d": 93, "F 2p": 6}, "shares_of_the_lowest_empty_state_percent": {"Zr 4d": 48, "Fe 3d": 43, "F 2p": 6, "the rest": 3}}, "structure": {"cell": {"a": 5.451, "b": 5.504, "c": 5.688, "alpha": 90.54, "beta": 118.14, "gamma": 119.57}, "sites": [["Fe", "1a", 0, 0, 0], ["Zr", "1g", 0, 0.5, 0.5], ["F", "2i", 0.0838, 0.8358, 0.7475], ["F", "2i", 0.0942, 0.7474, 0.2575], ["F", "2i", 0.4906, 0.6542, 0.7452]], "relaxed_in": "r²SCAN+U (U = 2.5 eV on Fe)", "starting_structure": "a calculated one from the Materials Project"}, "ground_state": {"method": "r²SCAN+U", "program": "our DFT code", "energy_above_hull_meV_per_atom": 20, "magnetic_order": "antiferromagnetic"}, "notes_on_the_results": {"notes": ["The remaining notes are on the crystal's structure and ground state.", "The crystal's relaxation began in space group R-3 with 8 atoms in the primitive cell, and didn't keep that symmetry.", "The electrons with a U may settle in several states, and this is the lowest that a search found in this cell."]}, "run_times": {"this_property": ["Our DFT code, r²SCAN+U single point with density of states (16 atoms, 108 k-points, 864-point k-mesh for the density of states, spin-polarised): 48 s on 16 vCPUs (AMD EPYC)."]}}